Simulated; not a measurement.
{"formula": "RuAsP", "space_group": "Pmn2_1", "property": "point defect", "of": {"defect": "S on P's site"}, "method": {"name": "HSE06 supercell at one k-point, with the atoms held where r²SCAN left them after a search in PBEsol, and corrected for its size", "program": "VASP 6.6.1, with our DFT code for the band gap and the permittivities, and pydefect 0.10.1 for the correction"}, "notes": ["Charges from +1 to −1 were calculated, in a supercell of 48 atoms whose images lie 10.0 Å apart. There, at one mean-value k-point, away from Γ, VASP relaxed eleven defect structures with PBEsol, and then, with r²SCAN, the best at each charge that the defect held. A relaxation stops, often at its first step in the second functional, once it is predicted to gain under 4 meV more in the first or 8 meV in the second, and that gain is counted. One that runs out of steps may have up to 50 meV left. The size correction (after Kumagai and Oba) uses a static permittivity of 28 to 34 by axis.", "Only the nearest neighbours are listed, so longer bonds may be left out."], "caution": "Some of these results are doubtful; see the notes after them.", "structure": {"cell": {"a": 2.946, "b": 6.063, "c": 5.273}, "sites": [["Ru", "2a", 0, 0.236, 0], ["As", "2a", 0, 0.6229, 0.1542], ["P", "2a", 0, 0.8838, 0.8204]], "relaxed_in": "r²SCAN", "starting_structure": "a calculated one from the Open Quantum Materials Database"}, "values": {"host_band_gap_eV": 1.0, "stable_charges": [1, 0], "further_charges_may_be_stable": true, "transition_levels": [{"charges": "+1/0", "above_valence_band_eV": null, "below_conduction_band_eV": null}]}, "ground_state": {"method": "r²SCAN", "program": "our DFT code", "energy_above_hull_meV_per_atom": 6, "magnetic_order": "none"}, "notes_on_the_results": {"notes": ["VASP then ran HSE06 on three of the defect's structures and on the perfect cell, with the atoms held. Those are the states that were stable in r²SCAN or might become so, and the hybrid hasn't tested any other charge. The valence-band top is the perfect cell's highest level, moved by r²SCAN's step from its k-point to the true top, and the gap of 1.0 eV is HSE06's by our DFT code.", "As the Fermi level rises through the gap, the defect's charge goes from +1 to 0. (+1/0) isn't settled: at a charge of 0, not every starting structure settled in the search for a distortion that traps its electron. It isn't known whether the defect can turn negative.", "Counting from the valence-band top, the study from r²SCAN's energies, in the same gap, has (+1/0) not settled.", "At a charge of +1, it has 3 Ru at 2.33 to 2.37 Å and 1 As at 2.40 Å, where P had 3 Ru at 2.35 Å and 1 As at 2.37 Å.", "At a charge of −1 the extra electrons spread widely from each of the search's usual starting structures that settled in PBEsol, whose conduction band lies too low. A DX centre isn't ruled out.", "These further numbers aren't settled. By HSE06's own states, at +1, 0 and −1, (+1/0) lies 0.13 eV inside the conduction band.", "The remaining notes are on the crystal's structure and ground state.", "In r²SCAN, a gap as narrow as this crystal's is often half the real one, or less."], "on_the_method": {"known_error": "Twenty donors' levels were 0.13 eV from measured ones on average, but the eight deeper than 0.1 eV were 0.3 off and the worst 1.2."}}, "run_times": {"this_property": ["Our DFT code, r²SCAN single point (6 atoms, 108 k-points): 7 s on 4 vCPUs (Intel Xeon).", "Our DFT code, HSE06 single point with band energies (6 atoms, 225 k-points, bands at 7 k-points): 1.9 min on 16 vCPUs (Intel Xeon).", "Our DFT code, r²SCAN single point with band energies (6 atoms, 250 k-points, bands at 4 k-points): 13 s on 4 vCPUs (Intel Xeon).", "Our DFT code, r²SCAN DFPT Γ-point phonons, permittivity and Born charges with their ground state (6 atoms, 240 k-points, further k-points of its own for the field's response): 24 s on 16 vCPUs (AMD EPYC).", "pydefect, finite-size charge corrections, 12 runs: 2 to 3 s each on 4 vCPUs (AMD EPYC), summing to 30 s.", "Its runs, timed or not, include those on the perfect crystal, and the semilocal search for the defect's structures."]}}